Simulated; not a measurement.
{"material": "amorphous La₅₀Bi₃₉Hf₁₁ oxide", "nominal_atomic_percent": {"Bi": 15.26, "Hf": 4.31, "La": 19.57, "O": 60.86}, "how_its_cells_were_made": "The learned potential PET-MAD-S 1.6 cooled 6 melts of about 98 atoms (starting temperature 4100 to 4400 K) at 89 to 280 K/ps, with its pressure corrected to DFT's, to 45% of their starting temperature, and then to 300 K in a few ps. VASP, in r²SCAN+rVV10 without spin, then relaxed each glass's atoms and volume at 0 K. Springs kept the hot anions from pairing. So fast a quench leaves more disorder than a real glass has, and the composition may really crystallise or unmix.", "cells": 6, "density": {"method": "The volume that VASP's r²SCAN+rVV10 gave after the learned potential's quench.", "known_error": "It was 4% from the measured density (root mean square) in 45 oxide glasses and dense films.", "g_per_cm3": 7.39}, "thermal_conductivity": {"method": "Calculated by the harmonic theory of Allen and Feldman, in r²SCAN+rVV10 without spin, by our plane-wave PAW DFT code. That relaxed each cell's atoms again at its volume, to 0.003 eV/Å, and found its force constants by perturbation theory, at 500 eV and Γ. They were interpolated to 4×4×4 wavevectors, with the long-ranged forces of the Born charges. A mode's diffusivity sums its couplings to the others by the heat flux, and we gave that sum's delta function a Gaussian's standard deviation of 0.79 to 0.81 meV, which is four spacings of the lower half of the modes. The modes have Bose–Einstein statistics, and the structure is frozen at every temperature. Anharmonicity, the long free paths of sound waves, any electrons' heat and a film's interfaces are left out.", "known_error": "It usually reads low, and it failed its check on films. For about 55 bulk oxide glasses at room temperature, it gave a median 0.8 of the measured value, and 0.65 to 1.1 for eight in ten. About a quarter of those were measured as diffusivities, which we multiplied by our own heat capacities. For 19 oxide and nitride films the median was 0.8 too, but that range was 0.5 to 1.6, and it predicted the changes between one laboratory's films no better than assuming none. In–Zn and In–Ga–Zn oxides read 0.45 to 0.75, and no oxide of Hf or Zr could be checked. Other temperatures are nearly unchecked, and the cold values can be much lower still, as Si₃N₄'s was at 100 K.", "numerical_tests": "In tests on three to fourteen oxide cells each, other k-points, a higher cutoff or HSE06 moved the value at 300 K by under 2%. Twice the atoms moved Al₂O₃'s by 2%, and SiO₂'s by −1 ± 8%. VASP's force constants, with our own sum, agreed within 3% in two cells.", "cautions": ["Some of these results are doubtful; see the notes after them."], "at_300_k_w_per_m_k": 0.61, "its_standard_error_over_the_cells": 0.02, "by_cell_at_300_k_w_per_m_k": {"1": 0.523, "2": 0.622, "3": 0.608, "4": 0.631, "5": 0.625, "6": 0.648}, "thermal_diffusivity_at_300_k_mm2_per_s": 0.299, "by_temperature_w_per_m_k": {"100 K": 0.348, "150 K": 0.455, "200 K": 0.529, "250 K": 0.577, "300 K": 0.61, "400 K": 0.648, "500 K": 0.668, "600 K": 0.68}, "notes_on_the_results": {"cautions": ["In cells 2, 4 and 5, some interpolated modes away from Γ are imaginary, and are left out."]}}, "minimum_thermal_conductivity": {"method": "Cahill and Pohl's formula, for comparison, with the speeds of sound from Voigt's averages of VASP's r²SCAN+rVV10 elastic constants. For those a learned potential proposed how the ions follow a strain.", "known_error": "For about 75 oxides and nitrides, the value at 300 K was a median 1.0 times the measured one, and 0.7 to 1.6 for eight in ten. Such cells' Young's moduli average about a fifth under the measured ones, so the speeds are probably a tenth low.", "longitudinal_and_transverse_speeds_km_per_s": [3.39, 1.77], "at_300_k_w_per_m_k": 0.56, "at_high_temperature_w_per_m_k": 0.58}, "thermodynamics": {"method": "Our harmonic sums over the same r²SCAN+rVV10 modes of our DFT code, at constant volume.", "known_error": "They weren't checked against measurements. They leave out anharmonicity, expansion, the glass transition and the configurational entropy.", "heat_capacity_j_per_g_k": {"100 K": 0.148, "150 K": 0.2, "200 K": 0.235, "250 K": 0.259, "300 K": 0.275, "400 K": 0.294, "500 K": 0.305, "600 K": 0.311}, "vibrational_entropy_at_300_k_j_per_k_and_mole_of_atoms": 27.6, "zero_point_energy_mev_per_atom": 49.7}, "vibrations": {"method": "Our sums over the same harmonic r²SCAN+rVV10 modes and Allen–Feldman diffusivities of our DFT code, with the cells pooled. A participation ratio is 1 where all atoms share a mode's energy equally.", "known_error": "They weren't checked against measurements. In four cells of various glasses, VASP's wavenumbers agreed within about 5 cm⁻¹ (root mean square). So small a cell describes the lowest band poorly, and overstates a localised mode's participation ratio.", "columns": ["per cent of the modes", "their mean diffusivity in mm²/s", "per cent of the conductivity at 300 K", "their mean participation ratio at Γ", "per cent of the infrared intensity at Γ, by the Born charges of every cell"], "by_wavenumber_per_cm": {"0 to 50": [5.6, 0.5, 11.0, 0.23, 0.4], "50 to 100": [14.6, 0.33, 18.9, 0.27, 1.8], "100 to 150": [12.5, 0.297, 14.3, 0.32, 4.4], "150 to 200": [10.9, 0.242, 9.8, 0.36, 8.5], "200 to 250": [9.1, 0.254, 8.3, 0.34, 15.8], "250 to 300": [8.8, 0.289, 8.7, 0.31, 18.8], "300 to 350": [8.1, 0.288, 7.6, 0.29, 13.8], "350 to 400": [6.7, 0.276, 5.6, 0.27, 10.2], "400 to 450": [5.5, 0.298, 4.6, 0.25, 7.8], "450 to 500": [5.4, 0.294, 4.1, 0.25, 6.2], "500 to 550": [4.9, 0.305, 3.6, 0.24, 4.9], "550 to 600": [3.7, 0.287, 2.3, 0.2, 3.7], "600 to 650": [2.6, 0.216, 1.1, 0.12, 2.4], "650 to 700": [1.1, 0.096, 0.2, 0.08, 0.9], "700 to 750": [0.7, 0.013, 0.0, 0.04, 0.3]}}, "dielectric_response": {"method": "Perturbation theory in r²SCAN+rVV10 by our DFT code, on a shifted 2×2×2 mesh, with the ions' part from the harmonic modes at Γ. One soft mode can dominate that part in a cell, so these are medians over every cell.", "known_error": "These weren't themselves checked against measurements. In 356 oxide cells both constants were a median 2% above those of a method in VASP, whose static constant erred by about 25% against measured oxides. That one was 1.6 to 1.8 times too high for five of nine films with much La or Zr, and only 0.4 to 0.6 of the four highest measured constants, those of Nb₂O₅, SrTa₂O₆, LaLuO₃ and a bismuth borate.", "electronic_dielectric_constant": 4.72, "static_dielectric_constant": 25.8, "mean_born_charges_e": {"Bi": 3.66, "Hf": 4.82, "La": 4.2, "O": -2.61}}, "notes_on_the_results": {"remarks": ["1 of the 6 melts showed Bragg peaks at first, and ended amorphous only when cooled again, faster."]}, "run_times": ["r²SCAN+rVV10 relaxation, perturbation theory with a field and Allen–Feldman sums in our DFT code, 6 runs (97 to 100 atoms): 841 to 1,050 s each on 16 vCPUs (AMD EPYC)."]}